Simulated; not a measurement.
{"formula": "LiAuIn2Te4", "space_group": "I-42m", "property": "Mössbauer parameters", "of": {"nucleus": "197Au"}, "method": {"name": "r²SCAN+rVV10", "program": "dft", "known_error": "Those of linear gold(I) were 11 to 38% too small, and those of square-planar gold(III) up to 1.9 mm/s off, most of all where the measured one is near zero."}, "notes": ["Spin–orbit coupling is left out, which can move the gradients at and beside Au, In and Te. In our tests it moved some heavy elements' by next to nothing, and Bi's in Bi₂Se₃ by over half.", "The remaining notes are on the crystal's structure and ground state.", "Without spin–orbit coupling, a narrow gap in r²SCAN+rVV10 of a compound of Sb, Te, Hg or Tl can be too wide as well as too narrow.", "With spin–orbit coupling a gap in r²SCAN+rVV10 is usually too narrow, so it needn't be nearer the real one than the gap without."], "structure": {"cell": {"a": 6.331, "c": 12.949}, "sites": [["Li", "2a", 0, 0, 0], ["Au", "2b", 0, 0, 0.5], ["In", "4d", 0, 0.5, 0.25], ["Te", "8i", 0.2476, 0.2476, 0.1186]], "relaxed_in": "r²SCAN+rVV10", "starting_structure": "a calculated one from the Alexandria database"}, "values": {"sites": {"Au": {"isomer_shift_mm_per_s": null, "quadrupole_splitting_mm_per_s": -0.27, "Vzz_1e21_V_per_m2": -2.51, "asymmetry": 0, "Vzz_axis": "along c"}}}, "ground_state": {"method": "r²SCAN+rVV10", "program": "dft", "energy_above_hull_meV_per_atom": 33, "magnetic_order": "none"}, "notes_on_the_results": {"notes": ["The parameters are for atoms at rest. Velocities are for the γ ray of 77.3 keV. The splitting has the sign of eQVzz, for the ground level's tabulated quadrupole moment Q of +547 mb (Stone, IAEA, INDC(NDS)-0833, 2021).", "At Au the isomer shift comes out as −1.09 mm/s.", "By Löwdin's projections in the DFT code, Au's d orbitals hold 9.81 electrons, and dxy + dx²−y² − (dxz + dyz)/2 − dz² is −0.02, with z along the axis of Vzz. These counts move charge from anions to cations, so they compare only between sites with like neighbours, and to about 0.03 electron. A positive imbalance makes Vzz more positive, but uneven p orbitals, which aren't counted, often outweigh it.", "The isomer shift is against a source in Pt, from the density at the nucleus by a straight line that is fitted to the measured shifts of 12 sites. It misses those by nearly a fifth of their range, so the shift isn't given as a value."]}, "run_times": {"this_property": ["r²SCAN+rVV10 single point with electric field gradients (8 atoms, 147 k-points): 36 s on 4 vCPUs (Intel Xeon).", "r²SCAN+rVV10 single point (8 atoms, 147 k-points): 27 s on 4 vCPUs (Intel Xeon).", "Together these used 4.2 vCPU-minutes."]}}